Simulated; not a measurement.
{"property": "formation energy and charge levels of a defect in a 2D semiconductor or insulator", "host": "monolayer WSe₂ (2H) under 4% biaxial tension", "formula": "WSe2", "defect": "an adatom of O", "symbol": "O_ad", "series": ["Adatoms on monolayer WSe₂ under 4% biaxial tension, with what is put in changing", "O_ad in monolayer WSe₂, with the biaxial strain changing"], "method": "Plane-wave PAW DFT in our DFT code, on a free-standing monolayer that repeats only in its plane, with no symmetry and no vibrations. r²SCAN+rVV10 made 94 rough relaxations in a cell of 48 sites at one k-point, from different sites, remade bonds, random moves and net spins, and from the lowest neutral shapes among 120 relaxations in the learned potential PET-MAD and in another. r²SCAN+rVV10 relaxed the lowest few at each charge in the main cell of 108 sites at Γ, and HSE06, which has no dispersion here, relaxed the lowest few of those, and each charge's shape at the next. r²SCAN+rVV10 also tried HSE06's lowest. rev-vdW-DF2 relaxed only r²SCAN+rVV10's lowest, or failing that HSE06's. Each of these three functionals has its own lattice, which is strained and held. Forces were brought under 0.025 eV/Å. The charges from −2 to +2 were tried. The screened hybrid is a single point on HSE06's structure. It is r²SCAN with a share of exact exchange that follows the sheet's calculated screening, from 6% at short range to 100% at long range. Spin–orbit coupling is only in the values that name it, which are single points with any moment along the normal. Each listed charge's lowest state in the main cell was tested by our DFT code's search for lower electronic states. A charged cell is corrected to a lone defect by our own form of the dielectric-slab correction (after Komsa and others, Phys. Rev. X 4, 031044), with r²SCAN+rVV10's static polarisabilities and the far atoms' potentials.", "lab_check_and_known_error": "This kind missed its lab check for levels, sites and ionisation energies, and passed it for the type of doping. The levels were measured by tunnelling in Mo and W dichalcogenides on substrates, while these sheets are free, and are themselves uncertain by 0.1 to 0.35 eV. With spin–orbit shifts added, HSE06's one-electron levels missed 21 measured depths by 0.30 eV on average (14% of the gap, against a mark of 10%), mostly by being shallower, and ordered 87% of clearly different pairs rightly. Its charge transition levels missed 12 by 0.29 eV (15%), the screened hybrid's by 0.27 (14%), and both ordered only 55% rightly. HSE06 had the measured type of doping in 24 of 26 cases, and the site, shape or spin in 10 of 14, some of them measured on thicker crystals, and two hosts' ionisation energies missed by 3% on average. Before doubtful measurements were set aside those were 25 of 29, 10 of 15 and, for three hosts, 6%. No formation energy was checked against a measurement. In r²SCAN+rVV10, and mostly in Mo and W dichalcogenides, a cell about twice as large moved formation energies and levels by 0.02 eV on average (under 1% of the mean energy or gap), though a shallow carrier's can move by 0.2. In that functional VASP repeated 49 formation energies to 0.02 eV on average (0.7% of their mean size), and 99 levels to under 0.01 eV (0.3% of the gap). In 59 cases from across this kind, a search with three times the starts found an HSE06 state that was over 0.1 eV lower (4% of a typical gap) at 10 of 195 charges, by up to 0.85 eV, though at none in a Mo or W dichalcogenide.", "definitions": "A defect counts as named while its guests stay near their sites and no other atom leaves its own by most of a bond. Other defects of the same atoms, such as swaps, weren't searched in full. Charge transition levels are thermodynamic, between the lowest shapes and spins found at each charge, and include the weakly screened energy of charging a sheet in vacuum. Of the band gaps, only the screened hybrid's and G₀W₀'s have that energy too, so a level just beyond another method's edge (a negative depth) can be inside a free sheet's gap. The screened hybrid's depths can be a few tenths of an eV too large, as its gap is mostly wider than G₀W₀'s and lacks spin–orbit coupling. A substrate or a dielectric would narrow the gap, and make donors and acceptors shallower. A carrier spreads over the cell if its mean weight on the outer half of the atoms is over 60% of that on all. A charge that is only such a carrier isn't counted, and a method that doesn't hold a charge has no value for its levels. A defect that is positive at mid-gap acts as a donor, and one that is negative as an acceptor, while a neutral one may still be a deep trap. There two charges are given where a level lies within 0.1 eV, and a neutral defect's spread carrier counts as given up. The screening length is 2π times the in-plane polarisability. One-electron levels are Kohn–Sham eigenvalues above that method's valence band, aligned by the far atoms with no charge correction. They're among the ten bands on either side of the last filled one, less those that spread over the cell. Without spin or spin–orbit coupling each holds two electrons. HSE06's solid reservoirs have r²SCAN+rVV10's cells, which are scaled to its own minimum unless they hold layers, chains or molecules. In a limit that is rich in one of the host's elements, the monolayer sets the other's, and no further compound is considered. A method in which the monolayer is unstable against its elements has no such limits. Heights count from the bent sheet, and nearest atoms are in Å from the defect's middle, with z along the normal. Moments are Hirshfeld's. A small v is a vacancy.", "notes": ["In HSE06 and r²SCAN+rVV10 neutral O_ad is metastable, since the same atoms are lower as another defect, which is described at the end. No barrier between them was calculated, and no other neutral value is of that form.", "At the charge +2, HSE06 didn't hold a further hole at the defect.", "In HSE06 the level to the charge -2 lies well inside the conduction band, and isn't listed.", "In the screened hybrid the charge +1 is stable over less than 0.15 eV, which is within the method's error.", "In the screened hybrid the charge -1 is stable over less than 0.15 eV, which is within the method's error."], "host_values": {"lattice_constants_Å": {"HSE06": [3.419], "r²SCAN+rVV10": [3.431], "rev-vdW-DF2": [3.437]}, "bonds_in_HSE06_Å": {"W–Se": [2.55]}, "band_gap_eV": {"HSE06": 1.49, "screened hybrid": 1.95, "r²SCAN+rVV10": 1.12, "rev-vdW-DF2": 1.09, "r²SCAN+rVV10 with spin–orbit coupling": 0.96}, "valence_band_from_the_vacuum_eV": {"HSE06": -5.59, "screened hybrid": -5.85, "r²SCAN+rVV10": -5.4, "rev-vdW-DF2": -5.42, "r²SCAN+rVV10 with spin–orbit coupling": -5.26}, "static_screening_length_in_r²SCAN+rVV10_Å": 47.7, "formation_energy_eV_per_formula_unit": {"HSE06": -1.8, "r²SCAN+rVV10": -1.48, "rev-vdW-DF2": -1.35}}, "formation_energy_when_neutral_eV": {"caution": "Some of these results are doubtful; see the notes after them.", "from O₂ gas": {"HSE06": 0.56, "r²SCAN+rVV10": 0.34, "rev-vdW-DF2": 0.26}, "notes_on_the_results": {"caution": ["At the charge 0 the same atoms were 1.0 eV lower as another defect, in HSE06, which isn't counted."]}}, "energy_released_as_the_free_neutral_atom_joins_the_sheet_eV": {"HSE06": 2.16, "r²SCAN+rVV10": 2.49, "rev-vdW-DF2": 2.82}, "charge_with_the_Fermi_level_at_mid_gap": {"HSE06": "0", "screened hybrid": "0", "r²SCAN+rVV10": "0", "rev-vdW-DF2": "0"}, "charges_stable_within_the_gap": {"HSE06": [0], "screened hybrid": [1, 0, -1]}, "charge_transition_levels": [{"transition": "(+1/0)", "caution": "Some of these results are doubtful; see the notes after them.", "from_the_vacuum_eV": {"HSE06": -5.87, "screened hybrid": -5.84}, "above_the_valence_band_eV": {"HSE06": -0.28, "screened hybrid": 0.01}, "below_the_conduction_band_eV": {"HSE06": 1.76, "screened hybrid": 1.95}, "notes_on_the_results": {"caution": ["At the charge 0 the same atoms were 1.0 eV lower as another defect, in HSE06, which isn't counted."]}}, {"transition": "(0/-1)", "caution": "Some of these results are doubtful; see the notes after them.", "from_the_vacuum_eV": {"HSE06": -3.86, "screened hybrid": -3.9, "r²SCAN+rVV10": -4.05, "r²SCAN+rVV10 with spin–orbit coupling": -4.07}, "above_the_valence_band_eV": {"HSE06": 1.74, "screened hybrid": 1.95, "r²SCAN+rVV10": 1.36, "r²SCAN+rVV10 with spin–orbit coupling": 1.19}, "below_the_conduction_band_eV": {"HSE06": -0.25, "screened hybrid": 0.0, "r²SCAN+rVV10": -0.24, "r²SCAN+rVV10 with spin–orbit coupling": -0.23}, "notes_on_the_results": {"caution": ["The defect overlaps its images, so this value depends on the cell's size. In r²SCAN+rVV10 it moves by +0.18 eV from Γ to the zone's boundary. At the charge -1 the carrier is lower when spread over the cell in HSE06, where a higher state that holds it is counted. At the charge 0 the same atoms were 1.0 eV lower as another defect, in HSE06, which isn't counted. At the charge -1 the same atoms were 1.2 eV lower as another defect, in r²SCAN+rVV10's rough search, which isn't counted."]}}], "agreement_of_the_methods": "HSE06, r²SCAN+rVV10 and rev-vdW-DF2 agree on the sign of the formation energy from the elements, and span 0.30 eV, or 54% of the largest. HSE06, screened hybrid, r²SCAN+rVV10 and rev-vdW-DF2 agree on its charge at mid-gap. From the vacuum, the 2 functionals' (+1/0) levels span 0.03 eV, or 2% of HSE06's gap. From the vacuum, the 3 functionals' (0/-1) levels span 0.19 eV, or 13% of HSE06's gap.", "states": [{"charge": 1, "method": "HSE06", "net_spin_μB": 1, "structure": "One O lies 0.12 Å beyond the sheet's outer plane of atoms, bridging two atoms, with 1 Se at 1.75 Å and 1 W at 1.97 Å. Of the host's atoms, these have drawn apart: Se–W from 2.55 to 3.32 Å.", "largest_moments_μB": ["W 0.32", "W 0.30", "W 0.27", "O 0.06", "W -0.06"], "Bader_charges_e": ["O -1.11"], "one_electron_levels_in_the_gap_eV": {"HSE06": ["1.21: up, empty, 77% on W, 21% on Se", "0.44: down, empty, 66% on W, 28% on Se, 6% on O"]}, "charge_correction_eV": 0.68, "nearest_atoms": ["O 0.00 0.00 1.85", "Se -0.17 1.74 1.89", "W -0.17 -1.13 0.24", "Se 1.67 -2.10 1.70", "Se -1.96 -2.07 1.73", "Se -0.15 1.02 -1.23", "W 1.64 2.26 0.11", "W -1.96 2.20 0.12", "Se 3.27 1.09 1.70", "Se -3.60 1.09 1.72", "W 3.30 -0.93 0.09"]}, {"charge": 0, "method": "HSE06", "net_spin_μB": 0, "structure": "One O lies 1.50 Å beyond the sheet's outer plane of atoms, in line with a site of Se along the normal, with 1 Se at 1.64 Å.", "Bader_charges_e": ["O -1.00"], "one_electron_levels_in_the_gap_eV": {"HSE06": [], "r²SCAN+rVV10 with spin–orbit coupling": []}, "nearest_atoms": ["O 0.00 0.00 3.10", "Se 0.00 0.00 1.46", "Se -1.71 -2.97 1.62", "Se -3.43 0.01 1.62", "Se 1.71 -2.97 1.62", "W 0.00 -2.05 -0.02", "W -1.77 1.03 -0.02", "Se -1.71 2.97 1.62", "W 1.78 1.03 -0.02", "Se 1.72 2.97 1.62", "Se 3.43 0.01 1.62"], "next_states_found": [{"higher_by_eV": {"HSE06": 0.1}, "net_spin_μB": 0, "structure": "One O lies 0.22 Å beyond the sheet's outer plane of atoms, with 1 Se at 1.74 Å and 1 W at 2.02 Å. Of the host's atoms, these have drawn apart: Se–W from 2.55 to 3.27 Å."}]}, {"charge": -1, "method": "HSE06", "net_spin_μB": 1, "structure": "One O lies 0.13 Å beyond the sheet's outer plane of atoms, bridging two atoms, with 1 Se at 1.75 Å and 1 W at 2.00 Å. Of the host's atoms, these have drawn apart: Se–W from 2.55 to 3.34 Å.", "largest_moments_μB": ["W 0.62", "W 0.31", "W -0.15", "W 0.05"], "Bader_charges_e": ["O -1.12"], "one_electron_levels_in_the_gap_eV": {"HSE06": ["0.05 (×2): up, filled, 69% on W, 30% on Se", "0.92: up, filled, 74% on W, 24% on Se", "0.08: down, filled, 69% on W, 29% on Se", "0.32: down, filled, 68% on W, 29% on Se"], "r²SCAN+rVV10 with spin–orbit coupling": ["0.84: filled"]}, "charge_correction_eV": 0.68, "nearest_atoms": ["O 0.00 0.00 1.87", "Se 0.01 1.75 1.88", "W 0.04 -1.16 0.24", "Se -1.76 -2.10 1.73", "Se 1.84 -2.06 1.74", "Se 0.00 1.03 -1.20", "W 1.83 2.24 0.12", "W -1.74 2.37 0.13", "Se -3.34 1.08 1.68", "Se 3.46 1.12 1.71", "W -3.37 -0.98 0.10", "W 3.43 -0.88 0.12"]}], "lowest_neutral_shapes_of_the_search": [{"method": "r²SCAN+rVV10, roughly, in the small cell", "above_the_lowest_eV": 0.0, "net_spin_μB": 0, "structure": "One O lies 1.50 Å beyond the sheet's outer plane of atoms, in line with a site of Se along the normal, with 1 Se at 1.65 Å."}, {"method": "r²SCAN+rVV10, roughly, in the small cell", "above_the_lowest_eV": 0.02, "net_spin_μB": 0, "structure": "One O lies 0.22 Å beyond the sheet's outer plane of atoms, with 1 Se at 1.75 Å and 1 W at 2.02 Å. Of the host's atoms, these have drawn apart: Se–W from 2.56 to 3.29 Å."}, {"method": "r²SCAN+rVV10, roughly, in the small cell", "above_the_lowest_eV": 1.6, "net_spin_μB": 0, "structure": "One O lies 0.73 Å beyond the sheet's outer plane of atoms, in line with a site of W along the normal, with 1 W at 1.82 Å."}], "the_same_neutral_atoms_as_another_defect": {"lower_by_eV": {"HSE06": 1.02, "r²SCAN+rVV10": 1.3}, "method": "HSE06", "net_spin_μB": 0, "structure": "One O lies in the sheet's middle plane, in a hollow, with 3 W at 2.02 Å."}, "run_times": ["r²SCAN+rVV10 single point in our DFT code (48 atoms): 34 s on 4 vCPUs (Intel Xeon).", "r²SCAN+rVV10 rough relaxations of the search, up to eight in turn, in our DFT code, 16 runs (49 atoms): 81 to 2,568 s each on 4 vCPUs (AMD EPYC, Intel Xeon).", "relaxations with a learned potential, and not DFT (49 atoms): 10 s on one shared H100.", "relaxations with the learned potential PET-MAD, and not DFT (49 atoms): 69 s on 16 vCPUs (Intel Xeon).", "r²SCAN+rVV10 single point in our DFT code, 5 runs (108 to 109 atoms): 98 to 320 s each on 16 vCPUs (Intel Xeon).", "r²SCAN+rVV10 relaxation in our DFT code, 10 runs (109 atoms): 78 to 380 s each on 16 vCPUs (AMD EPYC, AMD EPYC 9755, Intel Xeon).", "HSE06 single point in our DFT code (108 atoms): 774 s on 16 vCPUs (Intel Xeon).", "HSE06 relaxation in our DFT code, 13 runs (109 atoms): 15 to 75 s each on one H100.", "r²SCAN+rVV10 search for a lower electronic state in our DFT code, 5 runs (109 atoms): 498 to 1,701 s each on 16 vCPUs (AMD EPYC, Intel Xeon).", "HSE06 search for a lower electronic state in our DFT code, 7 runs (109 atoms): 70 to 265 s each on one H100.", "screened hybrid single point in our DFT code (108 atoms): 39 s on one H100.", "screened hybrid single point with a search for a lower electronic state in our DFT code, 4 runs (109 atoms): 60 to 194 s each on one H100.", "rev-vdW-DF2 single point in our DFT code (108 atoms): 129 s on 16 vCPUs (Intel Xeon).", "rev-vdW-DF2 relaxation with a search for a lower electronic state in our DFT code, 4 runs (109 atoms): 271 to 1,193 s each on 16 vCPUs (AMD EPYC, Intel Xeon).", "r²SCAN+rVV10 spin–orbit single point in our DFT code (108 atoms): 14 s on one H100.", "r²SCAN+rVV10 spin–orbit single point with a search for a lower electronic state in our DFT code, 3 runs (109 atoms): 25 to 62 s each on one H100."]}